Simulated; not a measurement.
{"formula": "Ba3CaO4", "space_group": "Amm2", "property": "band gap under pressure", "method": {"name": "r²SCAN, from cells of slightly less and more volume with the shape and atoms relaxed, at 0 K", "program": "dft", "known_error": "In our tests of r²SCAN on nine mostly stiff crystals without moments, the gap's dE/d ln V was on average 1.0 eV from the measured one and its dE/dP 7 meV per GPa, though a soft crystal's error per GPa can be many times that."}, "notes": ["The remaining notes are on the crystal's structure and ground state.", "The gap in r²SCAN is typically 20 to 30% too narrow, by our tests."], "caution": "Some of these results are doubtful; see the notes after them.", "structure": {"cell": {"a": 5.317, "b": 7.775, "c": 7.768}, "sites": [["Ba", "2a", 0, 0, 0], ["Ba", "4e", 0.5, 0.2499, 0.246], ["Ca", "2a", 0, 0, 0.4725], ["O", "2b", 0.5, 0, 0.5049], ["O", "2b", 0.5, 0, 0.9955], ["O", "4d", 0, 0.2205, 0.2879]], "relaxed_in": "r²SCAN", "starting_structure": "a calculated one from the Open Quantum Materials Database"}, "values": {"gap_slope_with_pressure_meV_per_GPa": -42.2, "gap_slope_with_log_volume_eV": 2.94, "least_direct_gap_slope_with_log_volume_eV": 2.94, "hydrostatic_bulk_modulus_GPa": 69.5}, "ground_state": {"method": "r²SCAN", "program": "dft", "energy_above_hull_meV_per_atom": 103, "band_gap_eV": 2.78, "magnetic_order": "none"}, "notes_on_the_results": {"notes": ["With 2% less and more volume (steps of 0.02 in ln V), and the shape and atoms relaxed, the pressure changes by +1.46 and −1.32 GPa, which is a bulk modulus of 69.5 GPa. Each 1% of volume changes a by 0.23%, b by 0.34% and c by 0.42%.", "The r²SCAN gap changes by −61 meV when squeezed and by +57 meV when stretched, so dE/d ln V is 2.94 eV and dE/dP is −42.2 meV per GPa.", "The gap stays direct, so the least direct gap has nearly the same slope.", "A small strain leads to a lower energy, so the structure may be unstable, and these results are for it with its symmetry kept."]}, "run_times": {"this_property": ["r²SCAN relaxation in a fixed cell, 6 runs (8 atoms, 250 k-points): from 8 s (1 step) to 14 s (4 steps) on 16 vCPUs (AMD EPYC), summing to 70 s.", "r²SCAN single point with band energies, 3 runs (8 atoms, bands at 43 k-points): from 13 s (54 k-points) to 13 s (48 k-points) on 4 vCPUs (AMD EPYC), summing to 39 s.", "Together these used 21 vCPU-minutes."]}}